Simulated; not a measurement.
{"formula": "RbNaCu2F6", "space_group": "Pmmm", "property": "magnetic ground state among collinear orders", "method": {"name": "r²SCAN+U (U = 3 eV on Cu)", "program": "dft", "known_error": "It can choose the wrong order, or give one to a crystal that really has none, and on three antiferromagnets of divalent Cu in our tests, r²SCAN with a U made the strongest coupling 1.3 to 1.9 times the measured one. Its competing phases and elements may have used any of our builds. Put on one zero, their energies agreed within 0.13 meV per atom in nine of ten, but about one magnetic run in fifty ended in another state."}, "notes": ["The moments are spins alone, and a site's is that within a sphere whose radius is about 0.4 of its atom's shortest bond.", "In our tests on five chlorides and bromides, the gap in r²SCAN with a U was up to 1.5 eV too narrow. We have tested no fluoride, whose gap may be several eV too narrow.", "With a U, an order of the d orbitals can distort a crystal far more than it really does."], "caution": "Some of these results are doubtful; see the notes after them.", "structure": {"cell": {"a": 3.823, "b": 4.354, "c": 7.831}, "sites": [["Rb", "1a", 0, 0, 0], ["Na", "1c", 0, 0, 0.5], ["Cu", "2t", 0.5, 0.5, 0.2544], ["F", "1f", 0.5, 0.5, 0], ["F", "1h", 0.5, 0.5, 0.5], ["F", "2r", 0, 0.5, 0.2546], ["F", "2s", 0.5, 0, 0.2768]], "relaxed_in": "r²SCAN+U (U = 3 eV on Cu)", "starting_structure": "a calculated one, made by putting other elements into a structure from the Materials Project or the Crystallography Open Database and relaxing it with the learned potential PET-OMat"}, "values": {"magnetic_order": "antiferromagnetic", "kind_of_order_is_decided_in_this_method": false, "net_moment_μB_per_formula_unit": 0.0, "site_moments_μB": {"Cu": [0.8, -0.8]}, "list_of_orders": [{"order": "the ground state's order (spins opposed in all of the Cu–Cu pairs at 3.76 Å, all at 3.89 Å and half at 4.13 Å)", "energy_meV_per_magnetic_atom": -54}, {"order": "spins opposed in all of the Cu–Cu pairs at 3.76 Å, all at 3.89 Å and all at 4.13 Å", "energy_meV_per_magnetic_atom": -54}, {"order": "spins opposed in all of the Cu–Cu pairs at 3.76 Å, all at 3.89 Å and none at 4.13 Å", "energy_meV_per_magnetic_atom": -53}, {"order": "spins opposed in all of the Cu–Cu pairs at 3.76 Å, none at 3.89 Å and half at 4.13 Å", "energy_meV_per_magnetic_atom": -35}, {"order": "parallel spins", "energy_meV_per_magnetic_atom": 0}]}, "ground_state": {"method": "r²SCAN+U", "program": "dft", "energy_above_hull_meV_per_atom": 67}, "notes_on_the_results": {"notes": ["By their coarse meshes of k-points, the list's energies can be several meV off.", "The crystal's relaxation began in space group P4/mmm with 10 atoms in the primitive cell, and didn't keep that symmetry.", "Spins are opposed in all of the Cu–Cu pairs at 3.82 Å and in all at 3.85 Å. The spins form alternating (102) layers, 2.7 Å apart. The pairs that F bridges at over 140° are Cu–F–Cu at 3.82 to 3.98 Å (180°), all opposed; and Cu–F–Cu at 4.35 Å (171°), all parallel.", "This is the lowest state found from 13 collinear starts. The list's distances and energies, per Cu, are from rougher runs with fewer k-points, on the structure relaxed from parallel spins. With the two compared states relaxed and with the full k-points, this state lies 62 meV per Cu below parallel spins. In rougher runs, whose k-points may differ, another magnetic order lies only 1.5 meV per Cu above the one that is given, and has a gap in r²SCAN+U that is about 0.4 eV narrower. The list leaves out further states, from −35 up.", "This order drops a symmetry axis through the Cu ions, whose partly filled d level can then take a filling of its orbitals that parallel spins may have missed. So its difference from parallel spins may not be a coupling of the spins, and the order is in doubt.", "The electrons with a U may settle in several states, and this is the lowest that a search found in this cell. The orbitals with a U have less symmetry than the starting structure, and the atoms were free to follow."]}}